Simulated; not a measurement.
{"formula": "Ca5Sn2", "space_group": "Ibam", "property": "Bader charges", "method": {"name": "r²SCAN, with Bader's analysis of the density", "program": "our DFT code", "known_error": "In our tests on over 100 crystals, our DFT code's and VASP's mean charges of an element differed by 0.01 e in the median, and by about 0.3 e at most, in perchlorates, where our DFT code's match a calculation with all the electrons."}, "notes": ["Sites are numbered by element in the order of the structure's list, and are given only where an element's atoms differ by 0.05 e or more.", "A Bader charge is not an oxidation state: in a salt it's usually smaller, and in an alloy it also counts how the atoms share the space.", "Our own script averages the atoms' charges, and gives any maximum of the density on a bond between two like atoms of a non-metal or metalloid to those atoms.", "Electrons between the atoms, as in an electride, count as an atom's unless the density has a maximum there.", "The values leave out spin–orbit coupling."], "caution": "The crystal's structure or ground state is in some doubt; see the notes after the results.", "structure": {"cell": {"a": 8.371, "b": 15.458, "c": 6.948}, "sites": [["Ca", "4a", 0, 0, 0.25], ["Ca", "8g", 0, 0.2272, 0.25], ["Ca", "8j", 0.1531, 0.4167, 0], ["Sn", "8j", 0.2233, 0.6278, 0]], "relaxed_in": "r²SCAN", "starting_structure": "a calculated one from the Alexandria database"}, "values": {"mean_charges_e": {"Ca": 1.11, "Sn": -2.77}, "charges_of_unlike_sites_e": {"Ca1": 1.12, "Ca2": 1.24, "Ca3": 0.96}, "mean_basin_volumes_Å3": {"Ca": 19.9, "Sn": 62.7}}, "ground_state": {"method": "r²SCAN", "program": "our DFT code", "energy_above_hull_meV_per_atom": 58, "magnetic_order": "antiferromagnetic"}, "notes_on_the_results": {"notes": ["The remaining notes are on the crystal's structure and ground state.", "Another structure of this formula, one from Alexandria in space group Cccm, lies 8 meV per atom below the crystal.", "DFT often gives a metal weak moments that the real one lacks, so this one's may not be real."]}, "run_times": {"this_property": ["Our DFT code, r²SCAN single point with Bader charges (28 atoms, 120 k-points, spin-polarised): 4.2 min on 16 vCPUs (Intel Xeon)."]}}